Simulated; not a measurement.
{"formula": "Y4GaSe3", "space_group": "Cmmm", "property": "relaxed structure and formation energy", "method": {"name": "r²SCAN", "program": "dft", "known_error": "On compounds other than oxides and halides in our tests, it missed measured formation enthalpies by 0.06 eV per atom and volumes by 1.6% on average. Its competing phases and elements may have used any of our builds. Put on one zero, their energies agreed within 0.13 meV per atom in nine of ten, but about one magnetic run in fifty ended in another state."}, "notes": ["A learned potential took the relaxation's first steps, and DFT finished it. No distortion of lower symmetry was looked for, except any that an order of spins or orbitals brings, so the crystal may be unstable against one.", "The hull is built from a list of measured and predicted phases of these elements, in the same method. Most of those were relaxed by a learned potential and then loosely by DFT, which in a few left the potential's cell as it was.", "In our tests the cohesive energies of 22 transition metals missed by 0.4 eV per atom on average, and a compound carries its elements' errors in proportion.", "The states at the Fermi level are averaged over about 0.1 eV.", "A label such as Y1 counts that element's sites, in the structure's order.", "The formation energy is relative to hcp Y (ferromagnetic in r²SCAN, unlike the real metal; the moments lower that metal by about 40 meV per Y atom), α-Ga and trigonal Se."], "caution": "Some of these results are doubtful; see the notes after them.", "values": {"formation_energy_eV_per_atom": -1.75, "energy_above_hull_meV_per_atom": 16, "cohesive_energy_eV_per_atom": 5.11, "band_gap_eV": 0.0, "states_at_fermi_level_per_eV_per_atom": 0.36, "unenhanced_sommerfeld_coefficient_mJ_per_K2_per_mol_of_atoms": 0.86, "density_g_per_cm3": 5.59, "volume_Å3_per_atom": 24.61, "magnetic_order": "none", "dimensions_of_bonding": 3, "is_polar": false, "nearest_neighbours_Å": {"Y–Ga": 2.82, "Y–Se": 2.91}, "neighbours": {"Y1": "2 Ga at 2.85 Å and 4 Se (2 at 2.92 and 2 at 2.96 Å)", "Y2": "1 Ga at 2.82 Å and 5 Se (4 at 2.91 and 1 at 3.01 Å)", "Ga": "6 Y (2 at 2.82 and 4 at 2.85 Å) [octahedron]", "Se1": "6 Y (4 at 2.96 and 2 at 3.01 Å)", "Se2": "6 Y (4 at 2.91 and 2 at 2.92 Å)"}, "lowest_mixture_of_other_formulas": [{"formula": "Y5GaSe4", "space_group": "I4/m", "share_of_atoms": 0.833, "formation_energy_eV_per_atom": -1.832, "structure_is_from": "Alexandria"}, {"formula": "Y2GaSe", "space_group": "Cmcm", "share_of_atoms": 0.167, "formation_energy_eV_per_atom": -1.439, "structure_is_from": "Alexandria"}], "energy_above_that_mixture_meV_per_atom": 16}, "structure": {"cell": {"a": 8.304, "b": 11.665, "c": 4.065}, "sites": [["Y", "4g", 0.2587, 0, 0], ["Y", "4j", 0, 0.2582, 0.5], ["Ga", "2c", 0.5, 0, 0.5], ["Se", "2d", 0, 0, 0.5], ["Se", "4e", 0.25, 0.25, 0]], "relaxed_in": "r²SCAN", "before_relaxation": {"source": "a calculated one from the Alexandria database", "space_group": "Cmmm", "cell": {"a": 8.326, "b": 11.686, "c": 4.076}, "sites": [["Y", "4g", 0.257, 0, 0], ["Y", "4j", 0, 0.2569, 0.5], ["Ga", "2c", 0.5, 0, 0.5], ["Se", "2d", 0, 0, 0.5], ["Se", "4e", 0.25, 0.25, 0]]}}, "notes_on_the_results": {"notes": ["Through its 4 Se, Y1 shares edges with 5 Y, and corners with 10 Y (Y–Se–Y 87 to 180°). Through its 5 Se, Y2 shares edges with 8 Y, and corners with 9 Y (Y–Se–Y 87 to 180°). That count leaves out Ga.", "Another structure of this formula, one from Alexandria in space group Pm-3m, lies 12 meV per atom below the crystal. That structure has a formation energy of −1.762 eV per atom and 24.5 Å³ per atom, and is listed with 8 atoms in its primitive cell. On its own mesh of k-points, that structure's gap is zero in r²SCAN.", "No lower state came from starting with parallel spins."]}, "run_times": {"relaxation_and_ground_state": ["The learned potential PET-MAD, first guess at the structure, which DFT may not use (8 atoms): 17 s on 4 vCPUs (AMD EPYC).", "r²SCAN single point, 5 runs (8 atoms): from 9 s (168 k-points, light settings) to 18 s (168 k-points, spin-polarised, light settings) on 4 vCPUs (AMD EPYC), summing to 73 s.", "r²SCAN relaxation (8 atoms, 225 k-points, 6 steps): 9 s on 16 vCPUs (AMD EPYC).", "r²SCAN single point with band energies (8 atoms, 240 k-points, bands at 185 k-points): 11 s on 16 vCPUs (AMD EPYC).", "Together these used 11 vCPU-minutes."]}}